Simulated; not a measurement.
{"formula": "VPN3", "space_group": "Amm2", "property": "orbital make-up of the electronic states", "method": {"name": "r²SCAN, with Löwdin's projections of the states", "program": "our DFT code", "known_error": "In our tests on 61 crystals, our DFT code and VASP agreed within 0.05 eV on a centre and 1 point on a share nine times in ten, but another choice of orbitals often changes a share by 10 to 60% of itself, and typically moves a centre by 0.1 eV, or by 0.3 for an early metal's d and 0.7 for a metal's p."}, "notes": ["Our DFT code projects the states on free atoms' orbitals, made orthogonal by Löwdin's method, and our own script averages over energy, so counts and shares are approximate.", "A shell's centre is the mean energy of the middle 80% of its filled states, over all its element's atoms, and its marks are the means around their 10% and 90% points. Its count includes its share of the bonds, so a formally empty shell has one too.", "Energies are from the Fermi level, and states are counted down to −12 eV. A shell may have gaps between its marks, so its centre is a mean and needn't be a level. Weight in a distant band can pull a mark far out, and the centre too.", "Densities of states are of both spins, and are converged to about 5%, except beside narrow peaks and in dips. Those at the Fermi level are averaged over about 0.1 eV, so beside a steep edge they take in its tail.", "The rest of the states lies in shells that aren't named, such as most elements' outer s, or in no orbital, as between the atoms. Most metals' empty p shells aren't projected on, so their neighbours' counts and shares take in part of that weight.", "The remaining notes are on the crystal's structure and ground state.", "r²SCAN can give a metal moments that are too large, or that the real one lacks, and can choose the wrong order."], "caution": "Some of these results are doubtful; see the notes after them.", "values": {"filled_shells": {"V 3d": {"electrons_per_atom": 3.2, "centre_eV": -3.97, "lower_mark_eV": -7.8, "upper_mark_eV": -0.9}, "P 3p": {"electrons_per_atom": 1.2, "centre_eV": -7.68, "lower_mark_eV": -10.3, "upper_mark_eV": -4.6}, "N 2p": {"electrons_per_atom": 4.2, "centre_eV": -5.15, "lower_mark_eV": -8.7, "upper_mark_eV": -2.3}}, "states_at_the_fermi_level_per_eV_per_atom": 0.14, "mean_states_per_eV_per_atom_in_ranges_from_the_fermi_level": {"−1.5 to 0 eV": 0.14, "−0.3 to 0 eV": 0.1, "0 to 0.3 eV": 0.2, "0 to 1.5 eV": 0.53}, "shares_at_the_fermi_level_percent": {"V 3d": 73, "N 2p": 16, "P 3p": 3, "the rest": 8}, "states_at_the_fermi_level_per_eV_per_atom_of_its_element": {"V 3d": 0.51, "P 3p": 0.023, "N 2p": 0.038}}, "structure": {"cell": {"a": 2.736, "b": 5.222, "c": 8.59}, "sites": [["V", "2a", 0, 0, 0], ["P", "2b", 0.5, 0, 0.3383], ["N", "2a", 0, 0, 0.2262], ["N", "4e", 0.5, 0.2411, 0.9395]], "relaxed_in": "r²SCAN", "starting_structure": "a calculated one from the Alexandria database"}, "ground_state": {"method": "r²SCAN", "program": "our DFT code", "energy_above_hull_meV_per_atom": 61, "magnetic_order": "ferromagnetic", "kind_of_order_is_decided_in_this_method": false}, "notes_on_the_results": {"notes": ["What a shell has below the lowest energy that is counted, as in the 2s bands of N, O and F, is left out, so its count can be short. That limit may run through a band here, so the marks and centres of P 3p may depend on it.", "Within 1.5 eV of the Fermi level the density of states, per eV and atom and averaged over about 0.1 eV, is highest (0.97) at +1.45 eV. Within 1.5 eV of the Fermi level it is lowest (0.075) at −0.35 eV.", "The remaining notes are on the crystal's structure and ground state.", "The magnetic order is undecided, since the lowest states are too close to rank with confidence.", "The ground state's bands, in r²SCAN, touch or overlap only slightly, and that functional can close a real gap."]}, "run_times": {"this_property": ["Our DFT code, r²SCAN single point with density of states (5 atoms, 832 k-points, 5,400-point k-mesh for the density of states, spin-polarised): 37 s on 16 vCPUs (AMD EPYC)."]}}